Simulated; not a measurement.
{"formula": "AgGaP2Se6", "space_group": "P-31c", "property": "point defect", "of": {"defect": "Ga vacancy"}, "method": {"name": "DD-RSH-CAM supercell at one k-point, with the atoms held where r²SCAN+rVV10 left them after a search in PBEsol, and corrected for its size", "program": "VASP 6.6.1, with our DFT code for the band gap and the permittivities, and pydefect 0.10.1 for the correction"}, "notes": ["Charges from +3 to −3 were calculated, in a supercell of 60 atoms whose images lie 11.0 Å apart. There, at one mean-value k-point, away from Γ, VASP relaxed 21 defect structures with PBEsol, and then, with r²SCAN+rVV10, the best at each charge that the defect held. A relaxation stops, often at its first step in the second functional, once it is predicted to gain under 4 meV more in the first or 8 meV in the second, and that gain is counted. One that runs out of steps may have up to 50 meV left. The size correction (after Kumagai and Oba) uses a static permittivity of 6.4 to 18.6 by axis.", "Each charge's spin was chosen at a k-point that splits degenerate levels, and in PBEsol unless another came close there, so a higher one may be the true one.", "The remaining notes are on the crystal's structure and ground state.", "A real form can lie above another if it is made at high pressure or temperature. DFT can also misrank two forms, as r²SCAN puts rutile above anatase, and hcp Co above bcc.", "r²SCAN+rVV10 puts Cu's and Ag's filled d levels too high, so such a compound's gap is typically 0.6 to 1.1 eV too narrow, and can close."], "caution": "Some of these results are doubtful; see the notes after them.", "structure": {"cell": {"a": 6.372, "c": 13.404}, "sites": [["Ag", "2c", "1/3", "2/3", 0.25], ["Ga", "2a", 0, 0, 0.25], ["P", "4f", "1/3", "2/3", 0.6665], ["Se", "12i", 0.0171, 0.32, 0.6222]], "relaxed_in": "r²SCAN+rVV10", "starting_structure": "a measured one from the Crystallography Open Database"}, "values": {"host_band_gap_eV": 1.65, "stable_charges": [0, -1, -2, -3], "further_charges_may_be_stable": true, "transition_levels": [{"charges": "0/-1", "above_valence_band_eV": null, "below_conduction_band_eV": null}, {"charges": "-1/-2", "above_valence_band_eV": 1.0, "below_conduction_band_eV": 0.64}, {"charges": "-2/-3", "above_valence_band_eV": 1.42, "below_conduction_band_eV": 0.23}]}, "ground_state": {"method": "r²SCAN+rVV10", "program": "our DFT code", "energy_above_hull_meV_per_atom": 6, "magnetic_order": "none"}, "notes_on_the_results": {"notes": ["VASP then ran DD-RSH-CAM on six of the defect's structures and on the perfect cell, with the atoms held. Those are the states that were stable in r²SCAN or might become so, and the hybrid hasn't tested any other charge. The valence-band top is the perfect cell's highest level, moved by r²SCAN's step from its k-point to the true top, and the gap of 1.6 eV is DD-RSH-CAM's by our DFT code. DD-RSH-CAM's share of exact exchange falls from 100% at short range to 12% at long range, which is the inverse of the crystal's electronic permittivity, and is half way between at 0.4 Å.", "A carrier is widely spread in the hybrid. In so small a cell its exchange with itself and the size correction then make its level too deep, so that isn't settled. In our tests such acceptors came out 0.15 to 0.35 eV deeper than measured.", "A charge of +1 isn't counted, since its last carriers are probably the band's own, which only so small a cell holds near the defect.", "As the Fermi level rises through the gap, the defect's charge seems to go from +1 to 0, then −1, then −2, then −3. (+1/0) isn't settled, and came out 0.09 eV above the valence-band top and 1.56 eV below the conduction-band bottom. (0/−1) isn't settled, and came out 0.48 eV above the valence-band top and 1.16 eV below the conduction-band bottom. (−1/−2) lies 1.00 eV above the valence-band top and 0.64 eV below the conduction-band bottom. (−2/−3) lies 1.42 eV above the valence-band top and 0.23 eV below the conduction-band bottom.", "Counting from the valence-band top, the study from r²SCAN+rVV10's energies, in HSE06's gap of 1.4 eV, has (0/−1) at 0.19 eV; (−1/−2) at 0.25 eV; (−2/−3) at 1.30 eV. That puts (0/−1) 1.17 eV, (−1/−2) 1.11 eV and (−2/−3) 0.06 eV below HSE06's conduction-band bottom. Not all of that study's levels are settled.", "At a charge of +1, its 6 nearest Se (at first 2.62 Å away) move by up to 0.2 Å outwards. At a charge of 0, with one unpaired electron and 70% of the atoms' spin on four Se and one Ag, its 6 nearest Se (at first 2.62 Å away) move by up to 0.2 Å outwards and 0.1 Å inwards. At a charge of −1, with two unpaired electrons, its 6 nearest Se (at first 2.62 Å away) move about 0.1 Å outwards. At a charge of −2, with one unpaired electron and 74% of the atoms' spin on four Se and one Ag, its 6 nearest Se (at first 2.62 Å away) move by up to 0.3 Å outwards and 0.1 Å inwards. At a charge of −3, its 6 nearest Se (at first 2.62 Å away) move about 0.1 Å outwards.", "At a charge of +1 and 0 a carrier has a wide orbital, which in so small a cell gains up to 0.19 eV too much by exchange with itself, so it may be bound that much less.", "That near the conduction-band bottom, and at so high a charge, (−2/−3) may not lie in the gap at all, given the error of the correction for the cell's size.", "The study in r²SCAN has these doubts, which the hybrid hasn't tested. Two or more of the vacancy's holes can bond the anions around it in many ways, and the search began from few of those. In our tests on cations' vacancies a wider one lowered some states by over 1 eV, and changed the stable charges of 25 of 38, mostly by adding a positive one low in the gap. So at the charges that hold that many holes the energy may be too high, and a stable charge or a level may be missing or wrong.", "In r²SCAN another spin lay about as low at a charge of 0. The hybrid wasn't run with that spin, so such a charge may be more stable than it seems here.", "The remaining notes are on the crystal's structure and ground state.", "The crystal lies 6 meV per atom above another structure of this formula, a measured one (COD 1509346) in space group Pbca."], "on_the_method": {"known_error": "This sort of defect wasn't checked systematically, but donors' levels deeper than 0.1 eV were 0.4 eV from measured ones on average, and anion vacancies' 0.2 eV."}}, "run_times": {"this_property": ["Our DFT code, r²SCAN DFPT permittivity and Born charges with their ground state (20 atoms, 75 k-points, 147-point k-mesh for the density and further k-points of its own for the field's response): 2.0 min on 16 vCPUs (AMD EPYC).", "Our DFT code, RPA@r²SCAN dielectric matrix at one q-point with its ground state (20 atoms, 4 k-points, 1,966 empty bands, 150 eV screening cutoff): 2.5 min on 16 vCPUs (AMD EPYC).", "Our DFT code, DD-RSH-CAM single point (20 atoms, 48 k-points): 3.6 min on 16 vCPUs (AMD EPYC).", "Our DFT code, DD-RSH-CAM's screened stand-in single point with band energies (20 atoms, 48 k-points, bands at 2 k-points): 3.0 min on 32 vCPUs (AMD EPYC).", "Our DFT code, r²SCAN single point, 2 runs (20 atoms): 14 s (32 k-points) and 25 s (108 k-points) on 4 vCPUs (AMD EPYC).", "Our DFT code, r²SCAN single point with band energies, 3 runs (20 atoms, 75 k-points): from 13 s (bands at 33 k-points) to 18 s (bands at 54 k-points) on 16 vCPUs (AMD EPYC), summing to 44 s.", "Our DFT code, HSE06 single point with band energies (20 atoms, 48 k-points, bands at 2 k-points): 2.4 min on 32 vCPUs (AMD EPYC).", "Our DFT code, r²SCAN single point with band energies (20 atoms, 48 k-points, bands at 4 k-points): 22 s on 4 vCPUs (AMD EPYC).", "Our DFT code, r²SCAN DFPT Γ-point phonons, permittivity and Born charges with their ground state (20 atoms, 75 k-points, 147-point k-mesh for the density and further k-points of its own for the field's response): 2.8 min on 16 vCPUs (AMD EPYC).", "pydefect, finite-size charge corrections, 41 runs: 2 to 4 s each on 4 vCPUs (Intel Xeon), summing to 1.7 min.", "Its runs, timed or not, include those on the perfect crystal, and the semilocal search for the defect's structures."]}}